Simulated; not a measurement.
{"formula": "CeIrH4", "space_group": "C2/c", "property": "Bader charges", "method": {"name": "r²SCAN, with Bader's analysis of the density", "program": "our DFT code", "known_error": "In our tests on over 100 crystals, our DFT code's and VASP's mean charges of an element differed by 0.01 e in the median, and by about 0.3 e at most, in perchlorates, where our DFT code's match a calculation with all the electrons."}, "notes": ["A Bader charge is not an oxidation state: in a salt it's usually smaller, and in an alloy it also counts how the atoms share the space.", "Our own script averages the atoms' charges, and gives any maximum of the density on a bond between two like atoms of a non-metal or metalloid to those atoms.", "The values leave out spin–orbit coupling.", "The remaining notes are on the crystal's structure and ground state.", "r²SCAN leaves the 4f electron of trivalent Ce at the Fermi level, which can make an insulator a metal. A partly filled 4f shell has several states in r²SCAN, and a calculation can end in one that is up to 0.1 eV per atom above the lowest.", "Beside the open 4f shell of trivalent Ce, Eu or Yb, the gap in r²SCAN usually opens at the 4f levels, and was 4 to 8 times too narrow in our tests on five oxides.", "r²SCAN can choose the wrong magnetic order, or give one to a crystal that really has none."], "caution": "The crystal's structure or ground state is in some doubt; see the notes after the results.", "values": {"mean_charges_e": {"Ce": 1.87, "Ir": -0.38, "H": -0.37}, "mean_basin_volumes_Å3": {"Ce": 18.9, "Ir": 22.2, "H": 5.9}}, "structure": {"cell": {"a": 7.967, "b": 4.589, "c": 7.364, "beta": 106.53}, "sites": [["Ce", "4e", 0, 0.2099, 0.25], ["Ir", "4c", 0.25, 0.25, 0], ["H", "8f", 0.035, 0.2973, 0.915], ["H", "8f", 0.2069, 0.0608, 0.5951]], "relaxed_in": "r²SCAN", "starting_structure": "a calculated one from the Alexandria database"}, "ground_state": {"method": "r²SCAN", "program": "our DFT code", "energy_above_hull_meV_per_atom": 9, "magnetic_order": "antiferromagnetic", "kind_of_order_is_decided_in_this_method": false}, "notes_on_the_results": {"notes": ["The remaining notes are on the crystal's structure and ground state.", "The magnetic order is undecided, since the states that were compared may fill their orbitals differently."]}, "run_times": {"this_property": ["Our DFT code, r²SCAN single point with Bader charges (24 atoms, 160 k-points, spin-polarised): 8.1 min on 16 vCPUs (Intel Xeon)."]}}